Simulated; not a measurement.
{"formula": "EuHf2N3", "space_group": "P-3m1", "property": "relaxed structure and formation energy", "method": {"name": "r²SCAN", "program": "dft", "known_error": "On compounds other than oxides and halides in our tests, it missed measured formation enthalpies by 0.06 eV per atom and volumes by 1.6% on average. Its competing phases and elements may have used any of our builds. Put on one zero, their energies agreed within 0.13 meV per atom in nine of ten, but about one magnetic run in fifty ended in another state."}, "notes": ["A learned potential took the relaxation's first steps, and DFT finished it. No distortion of lower symmetry was looked for, except any that an order of spins or orbitals brings, so the crystal may be unstable against one.", "The values with spin–orbit coupling rest on a further run, with no atom moved and the spins started along c. All the others leave it out.", "The hull is built from a list of measured and predicted phases of these elements, in the same method. Most of those were relaxed by a learned potential and then loosely by DFT, which in a few left the potential's cell as it was.", "In our tests the cohesive energies of 22 transition metals missed by 0.4 eV per atom on average, and a compound carries its elements' errors in proportion.", "The states at the Fermi level are averaged over about 0.1 eV.", "A label such as N1 counts that element's sites, in the structure's order.", "The formation energy is relative to distorted bcc Eu (antiferromagnetic in r²SCAN), hcp Hf and N₂ molecules.", "Our list of phases has no other structure of this formula, so none was compared.", "r²SCAN puts Eu's filled 4f levels too high, which narrows the gap of a compound of divalent Eu or closes it, and its volume can be 5% too small.", "r²SCAN can choose the wrong magnetic order in a metal."], "values": {"formation_energy_eV_per_atom": -1.832, "energy_above_hull_meV_per_atom": 0, "cohesive_energy_eV_per_atom": 6.71, "band_gap_eV": 0.0, "states_at_fermi_level_per_eV_per_atom": 0.25, "unenhanced_sommerfeld_coefficient_mJ_per_K2_per_mol_of_atoms": 0.59, "density_g_per_cm3": 11.76, "volume_Å3_per_atom": 12.97, "magnetic_order": "ferromagnetic", "kind_of_order_is_decided_in_this_method": true, "net_moment_μB_per_formula_unit": 6.91, "formation_energy_with_spin_orbit_eV_per_atom": -1.833, "band_gap_with_spin_orbit_eV": 0.0, "states_at_fermi_level_with_spin_orbit_per_eV_per_atom": 0.28, "dimensions_of_bonding": 3, "is_polar": false, "nearest_neighbours_Å": {"Hf–N": 2.19, "Eu–N": 2.57}, "neighbours": {"Eu": "6 N at 2.57 Å, 6 Eu at 3.27 Å and 6 Hf at 3.42 Å [EuN₆ octahedron, angles 79 to 101°]", "Hf": "6 N (3 at 2.19 and 3 at 2.32 Å), 9 Hf (6 at 3.27 and 3 at 3.30 Å) and 3 Eu at 3.42 Å [HfN₆ octahedron, angles 87 to 97°]", "N1": "6 Hf at 2.32 Å", "N2": "3 Hf at 2.19 Å and 3 Eu at 2.57 Å"}, "lowest_mixture_of_other_formulas": [{"formula": "EuHfN2", "space_group": "R-3m", "share_of_atoms": 0.667, "formation_energy_eV_per_atom": -1.761, "structure_is_by_analogy": true}, {"formula": "HfN", "space_group": "P6_3/mmc", "share_of_atoms": 0.333, "formation_energy_eV_per_atom": -1.918, "structure_is_from": "OQMD"}], "energy_above_that_mixture_meV_per_atom": -19}, "structure": {"cell": {"a": 3.268, "c": 8.411}, "sites": [["Eu", "1a", 0, 0, 0], ["Hf", "2d", "1/3", "2/3", 0.339], ["N", "1b", 0, 0, 0.5], ["N", "2d", "1/3", "2/3", 0.7925]], "relaxed_in": "r²SCAN", "before_relaxation": {"source": "a guess, made by putting other elements into another crystal's structure, and relaxing or resizing it with learned potentials", "space_group": "P-3m1", "cell": {"a": 3.258, "c": 8.363}, "sites": [["Eu", "1a", 0, 0, 0], ["Hf", "2d", "1/3", "2/3", 0.3399], ["N", "1b", 0, 0, 0.5], ["N", "2d", "1/3", "2/3", 0.7941]]}}, "notes_on_the_results": {"notes": ["Through its 6 N, Eu shares edges with 6 Eu and 6 Hf, and corners with 6 Hf. Through its 6 N, Hf shares edges with 3 Eu and 9 Hf, and corners with 3 Eu and 3 Hf (Hf–N–Hf 180°).", "The HfN in the mixture lies 39 meV per atom below a measured form, which is in space group Fm-3m (COD 1539063).", "The relaxed crystal is itself among the listed phases, one built by analogy with a form of LaHf₂N₃."]}, "run_times": {"relaxation_and_ground_state": ["The learned potential PET-OMat, first guess at the structure, which DFT may not use (6 atoms): 8 s on 4 vCPUs (Intel Xeon).", "r²SCAN single point, 5 runs (spin-polarised): from 9 s (6 atoms, 144 k-points) to 29 s (6 atoms, 1,125 k-points) on 4 vCPUs (Intel Xeon), summing to 1.7 min.", "r²SCAN single point, 8 runs (spin-polarised): from 19 s (6 atoms, 1,800 k-points) to 42 s (24 atoms, 144 k-points, light settings) on 16 vCPUs (Intel Xeon), summing to 3.5 min.", "r²SCAN relaxation, 4 runs (spin-polarised): from 11 s (6 atoms, 576 k-points, 5 steps) to 50 s (24 atoms, 450 k-points, 4 steps) on 16 vCPUs, summing to 91 s.", "r²SCAN single point with band energies (6 atoms, 1,800 k-points, bands at 323 k-points, spin-polarised): 14 s on 16 vCPUs (Intel Xeon).", "r²SCAN single point with density of states (6 atoms, 243 k-points, 1,944-point k-mesh for the density of states, spin-polarised): 27 s on 4 vCPUs (Intel Xeon).", "r²SCAN+SOC single point with density of states (6 atoms, 243 k-points, 1,944-point k-mesh for the density of states): 13 s on 16 vCPUs (Intel Xeon).", "Together these used 96 vCPU-minutes."]}}